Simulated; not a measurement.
{"formula": "C9H6CoN8O2", "space_group": "C2", "property": "refractive index and optical absorption", "method": {"name": "r²SCAN+rVV10 by independent particles, moved to HSE06's gap, without excitons, local fields, phonons or spin–orbit coupling", "program": "dft", "known_error": "We have no test on magnets, and in our tests on 54 other crystals with direct gaps over 1.2 eV, it missed the refractive index measured below the gap by 3% on average."}, "notes": ["The onsets share the error of HSE06's gap. In our tests on 44 magnetic insulators of 3d metals, HSE06 missed the measured gap, mostly an edge of absorption, by 0.7 eV on average, and was usually too wide.", "The remaining notes are on the crystal's structure and ground state.", "Without a U, the gap in r²SCAN+rVV10 of a compound with moments on an open d shell can be several times too narrow.", "r²SCAN+rVV10 can choose the wrong magnetic order, or give one to a crystal that really has none."], "caution": "Some of these results are doubtful; see the notes after them.", "values": {"refractive_index_at_long_wavelengths": 1.84, "electronic_permittivity": 3.4, "refractive_index_at_589_nm": 1.9, "refractive_index_at_589_nm_by_polarisation": {"nearly perpendicular to the bc plane": 1.7, "along b": 1.86, "at 5° from c": 2.11}, "birefringence_at_long_wavelengths": 0.391, "birefringence_at_589_nm": 0.408, "abbe_number": 20, "onset_of_direct_absorption_at_1_per_μm_eV": 3.37, "onset_above_band_gap_eV": 0.06, "onset_of_direct_absorption_at_10_per_μm_eV": 3.95, "direct_absorption_at_589_nm_per_μm": 0, "efficiency_of_an_ideal_solar_cell_0.5_μm_thick_by_direct_absorption_percent": 0.9}, "structure": {"cell": {"a": 15.966, "b": 9.404, "c": 7.512, "beta": 106.04}, "sites": [["Co", "2a", 0, 0.0036, 0], ["Co", "2b", 0, 0.505, 0.5], ["C", "4c", 0.0025, 0.703, 0.1537], ["C", "4c", 0.0029, 0.3048, 0.1542], ["C", "4c", 0.106, 0.973, 0.7079], ["C", "4c", 0.1114, 0.9734, 0.4048], ["C", "4c", 0.1942, 0.3623, 0.8293], ["C", "4c", 0.2079, 0.3152, 0.5337], ["C", "4c", 0.2435, 0.2454, 0.9002], ["C", "4c", 0.2411, 0.7, 0.398], ["C", "4c", 0.2382, 0.7052, 0.9034], ["O", "4c", 0.1315, 0.5119, 0.5871], ["O", "4c", 0.1792, 0.5513, 0.1555], ["N", "2a", 0, 0.2383, 0], ["N", "2a", 0, 0.7703, 0], ["N", "4c", 0.0044, 0.6573, 0.2989], ["N", "4c", 0.005, 0.3505, 0.2996], ["N", "4c", 0.087, 0.0023, 0.843], ["N", "4c", 0.0977, 0.0034, 0.2479], ["N", "4c", 0.1351, 0.931, 0.5736], ["N", "4c", 0.1764, 0.3966, 0.6485], ["N", "4c", 0.2241, 0.6624, 0.2162], ["H", "4c", 0.1696, 0.4335, 0.916], ["H", "4c", 0.1923, 0.3506, 0.3916], ["H", "4c", 0.2227, 0.1124, 0.1104], ["H", "4c", 0.1697, 0.6787, 0.8437], ["H", "4c", 0.2557, 0.7936, 0.8275], ["H", "4c", 0.21, 0.6348, 0.4803]], "relaxed_in": "r²SCAN+rVV10", "starting_structure": "a measured one from the Crystallography Open Database"}, "ground_state": {"method": "r²SCAN+rVV10", "program": "dft", "energy_above_hull_meV_per_atom": 402, "magnetic_order": "antiferromagnetic", "kind_of_order_is_decided_in_this_method": false}, "notes_on_the_results": {"notes": ["Every transition is moved up by 1.87 eV, which makes the least direct gap 3.35 eV, as in HSE06. The band gap in HSE06 is 3.31 eV, and without phonons nothing is absorbed between the two.", "The transition across r²SCAN+rVV10's least direct gap is forbidden or nearly so: its Kane energy 2|p|²/m is under 0.01 eV. The first transition at that point whose mean Kane energy is 1 eV or more lies 1.67 eV higher.", "Some polarisation reaches 1 per μm at 3.36 eV, but from 3.46 to 3.66 eV none does, and only at 3.94 eV do they all. The first polarisation lies at 31° from b and the last nearly perpendicular to the bc plane, 88° apart. In between, the strongest absorption falls back to 0.00 per μm, at 3.60 eV.", "Up to 10 eV, the mean ε₂, smoothed, has 5 peaks, of which the lowest in energy and the most prominent are 2.7 at 4.3 eV, 4.4 at 5.0 eV, 2.8 at 6.5 eV and 3.8 at 7.5 eV.", "The shift exceeds the gap that it corrects, so the strength of the absorption near the edge is uncertain. Where that absorption is strong, the index is uncertain too, even at long wavelengths. In a magnet one shift for all transitions is crude, and those within an ion's own shell, which colour many such crystals, are missing. Its magnetic order, with its orbitals, has less symmetry than the given structure, and so adds to any difference between polarisations. Domains, or warmth, would average that part out. Local fields would lower the index and the absorption most for light polarised perpendicular to its layers. In our tests on four layered semiconductors, that index less the one within the layers was 0.2 to 0.6 too high, so a large birefringence may be half the real one, and a small one many times too small or of the wrong sign.", "A weaker band lies below the main absorption, and the onset at 1 per μm may be either's.", "The remaining notes are on the crystal's structure and ground state.", "Its volume ends 5% smaller than in the measured structure from which it began. The calculation leaves out thermal and zero-point expansion.", "In its magnetic order, a distortion shifts atoms by up to 0.03 Å, which is averaged out in the structure that is given."]}, "run_times": {"this_property": ["HSE06 single point with band energies (104 atoms, 6 k-points, bands at 7 k-points, spin-polarised): 7.6 min on 32 vCPUs (AMD EPYC).", "r²SCAN+rVV10 single point with independent-particle optics (104 atoms, 40 k-points, 277 empty bands, spin-polarised): 2.3 h on 32 vCPUs (AMD EPYC).", "r²SCAN+rVV10 single point with independent-particle optics (104 atoms, 40 k-points, 1 k-point for the optics, 145 empty bands, spin-polarised): 31 min on 16 vCPUs (AMD EPYC).", "Together these used 86 vCPU-hours."]}}